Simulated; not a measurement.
{"series": "Hf0.5Zr0.5O2 with n Sc on cation sites and n Ta on cation sites, in a cell of 32 formula units, stress-free", "what_changes": "the number n", "about": "These values are gathered from the members' own records, and the series may have further members that aren't given here. A pair of members is compared in the methods that have both. The methods disagree on it if two put it in opposite orders, each by more than any stated margin, and it's otherwise too close to tell if one is within that margin. Signs are counted likewise. A percentage is null where the mean size is within the margin. Agreement between methods doesn't show that they're right.", "quantities": [{"quantity": "the monoclinic (P2₁/c) phase's energy over the polar phase's, in meV per formula unit", "methods_and_checks": ["DFT, from structures that the learned potential PET-MAD proposed. Each semilocal functional has its own relaxations, and any other method is a single point on those of r²SCAN+rVV10. The nearest checks against measurements follow, for r²SCAN+rVV10. The tetragonal phase's energy over the monoclinic's at 0 K, against the heats of that change in hot HfO2 and ZrO2: 28% too high on 2 values (mark 30%); the change is 98% off. This missed our marks. Whether the dopants with which one lab found a high remanent polarisation (Y, La, Sr, Ba, Nd, Sm and Er) favour polar over monoclinic HfO2, at 6.25%, more than those with a low one (Al, Ga, In, Mg, Co and Ni): 42 of 42 pairs go the right way. This met our marks. The order within either group wasn't tested. Which way HfO2's phases move with more Y, Sr, Ba, Mg or Ce, against experiment: 5 of 6 go the right way. This met our marks. The wrong one is Mg's."], "members": [{"member": "n = 0 (Hf16Zr16O64)", "r²SCAN+rVV10": -38.9, "r²SCAN": -55.7, "PBEsol": -56.4, "LDA": -44.2, "HSE06": -65.6}, {"member": "n = 1 (Hf15Zr15ScTaO64)", "r²SCAN+rVV10": -39.5, "r²SCAN": -56.1, "PBEsol": -57.0, "LDA": -44.9}, {"member": "n = 2 (Hf14Zr14Sc2Ta2O64)", "r²SCAN+rVV10": -39.6, "r²SCAN": -56.1, "PBEsol": -57.2, "LDA": -45.2, "HSE06": -66.1}, {"member": "n = 4 (Hf12Zr12Sc4Ta4O64)", "r²SCAN+rVV10": -40.7, "r²SCAN": -56.7, "PBEsol": -58.1, "LDA": -46.8, "HSE06": -66.1}]}, {"quantity": "the tetragonal (P4₂/nmc) phase's energy over the polar phase's, in meV per formula unit", "methods_and_checks": ["DFT, from structures that the learned potential PET-MAD proposed. Each semilocal functional has its own relaxations, and any other method is a single point on those of r²SCAN+rVV10. The nearest checks against measurements follow, for r²SCAN+rVV10. The tetragonal phase's energy over the monoclinic's at 0 K, against the heats of that change in hot HfO2 and ZrO2: 28% too high on 2 values (mark 30%); the change is 98% off. This missed our marks. Whether the dopants with which one lab found a high remanent polarisation (Y, La, Sr, Ba, Nd, Sm and Er) favour polar over monoclinic HfO2, at 6.25%, more than those with a low one (Al, Ga, In, Mg, Co and Ni): 42 of 42 pairs go the right way. This met our marks. The order within either group wasn't tested. Which way HfO2's phases move with more Y, Sr, Ba, Mg or Ce, against experiment: 5 of 6 go the right way. This met our marks. The wrong one is Mg's."], "members": [{"member": "n = 0 (Hf16Zr16O64)", "r²SCAN+rVV10": 53.9, "r²SCAN": 56.4, "PBEsol": 50.5, "LDA": 39.2, "HSE06": 54.2}, {"member": "n = 1 (Hf15Zr15ScTaO64)", "r²SCAN+rVV10": 54.2, "r²SCAN": 55.9, "PBEsol": 51.2, "LDA": 41.1, "HSE06": 54.1}, {"member": "n = 2 (Hf14Zr14Sc2Ta2O64)", "r²SCAN+rVV10": 54.8, "r²SCAN": 55.4, "PBEsol": 52.1, "LDA": 44.3, "HSE06": 54.3}, {"member": "n = 4 (Hf12Zr12Sc4Ta4O64)", "note": "Its own record lists a doubt. Of the Hf and Zr that could have eight bonds in the tetragonal cell, fewer keep them in r²SCAN (50%) than in r²SCAN+rVV10 (83%). So that cell has distorted there, and part of the difference between the functionals is one of structure.", "r²SCAN+rVV10": 51.3, "PBEsol": 48.8, "HSE06": 48.1}]}, {"quantity": "the polar phase's gap, in eV", "methods_and_checks": ["DFT, from structures that the learned potential PET-MAD proposed. Each semilocal functional has its own relaxations, and any other method is a single point on those of r²SCAN+rVV10. The gap counts a defect's level. The nearest checks against measurements follow. The HSE06 gap, against a film of Hf0.5Zr0.5O2: 6% too high on 1 value (mark 10%). This met our marks."], "members": [{"member": "n = 0 (Hf16Zr16O64)", "r²SCAN+rVV10": 4.58, "r²SCAN": 4.58, "PBEsol": 4.03, "LDA": 4.05, "HSE06": 5.72}, {"member": "n = 1 (Hf15Zr15ScTaO64)", "r²SCAN+rVV10": 4.2, "r²SCAN": 4.21, "PBEsol": 3.7, "LDA": 3.69, "HSE06": 5.33}, {"member": "n = 2 (Hf14Zr14Sc2Ta2O64)", "r²SCAN+rVV10": 4.21, "r²SCAN": 4.21, "PBEsol": 3.7, "LDA": 3.7, "HSE06": 5.34}, {"member": "n = 4 (Hf12Zr12Sc4Ta4O64)", "r²SCAN+rVV10": 4.09, "r²SCAN": 4.1, "PBEsol": 3.59, "LDA": 3.58, "HSE06": 5.21}], "agreement": {"margin": 0.03, "all methods": {"on_each_member's_sign": {"agree": 4, "disagree": 0}, "on_each_pair's_order": {"agree": 5, "disagree": 0, "too_close_to_tell": 1}}, "r²SCAN against r²SCAN+rVV10": {"on_each_member's_sign": {"agree": 4, "disagree": 0}, "on_each_pair's_order": {"agree": 5, "disagree": 0, "too_close_to_tell": 1}, "mean_difference": 0.005, "mean_absolute_difference_as_percent_of_the_mean_size": 0.1, "mean_absolute_difference_in_changes_between_members_as_percent_of_their_mean_size": 2.7}, "PBEsol against r²SCAN+rVV10": {"on_each_member's_sign": {"agree": 4, "disagree": 0}, "on_each_pair's_order": {"agree": 5, "disagree": 0, "too_close_to_tell": 1}, "mean_difference": -0.515, "mean_absolute_difference_as_percent_of_the_mean_size": 12.1, "mean_absolute_difference_in_changes_between_members_as_percent_of_their_mean_size": 10.8}, "LDA against r²SCAN+rVV10": {"on_each_member's_sign": {"agree": 4, "disagree": 0}, "on_each_pair's_order": {"agree": 5, "disagree": 0, "too_close_to_tell": 1}, "mean_difference": -0.515, "mean_absolute_difference_as_percent_of_the_mean_size": 12.1, "mean_absolute_difference_in_changes_between_members_as_percent_of_their_mean_size": 4.1}, "HSE06 against r²SCAN+rVV10": {"on_each_member's_sign": {"agree": 4, "disagree": 0}, "on_each_pair's_order": {"agree": 5, "disagree": 0, "too_close_to_tell": 1}, "mean_difference": 1.13, "mean_absolute_difference_as_percent_of_the_mean_size": 26.5, "mean_absolute_difference_in_changes_between_members_as_percent_of_their_mean_size": 4.1}}}, {"quantity": "the barrier to uniform reversal by the tetragonal structure, in meV per formula unit", "methods_and_checks": ["DFT, from structures that the learned potential PET-MAD proposed. Each semilocal functional has its own relaxations, and any other method is a single point on those of r²SCAN+rVV10. A barrier is its top over the starting state, so it leaves out the larger climb from any lower structure on the way. Barriers have no measured values. The nearest checks against measurements follow, for r²SCAN+rVV10. The steepest slope of a uniform reversal's energy against its polarisation, on the route where it's least, against the coercive fields along c of (111) HfO2 films with Ce, Y or Zr: 7.7 times as large on 5 values (mark 50%). This missed our marks. Films switch by nuclei and moving walls."], "members": [{"member": "n = 0 (Hf16Zr16O64)", "r²SCAN+rVV10": 62.2, "r²SCAN": 61.1, "PBEsol": 59.2, "LDA": 56.9, "HSE06": 59.4}, {"member": "n = 1 (Hf15Zr15ScTaO64)", "r²SCAN+rVV10": 62.3, "r²SCAN": 62.1, "PBEsol": 59.2, "LDA": 57.3, "HSE06": 59.1}, {"member": "n = 2 (Hf14Zr14Sc2Ta2O64)", "r²SCAN+rVV10": 63.5, "r²SCAN": 61.4, "PBEsol": 60.8, "LDA": 59.2, "HSE06": 60.5}, {"member": "n = 4 (Hf12Zr12Sc4Ta4O64)", "r²SCAN+rVV10": 66.6, "r²SCAN": 63.8, "PBEsol": 64.1, "LDA": 64.1, "HSE06": 63.2}], "agreement": {"margin": 2.0, "all methods": {"on_each_member's_sign": {"agree": 4, "disagree": 0}, "on_each_pair's_order": {"agree": 2, "disagree": 0, "too_close_to_tell": 4}}, "r²SCAN against r²SCAN+rVV10": {"on_each_member's_sign": {"agree": 4, "disagree": 0}, "on_each_pair's_order": {"agree": 2, "disagree": 0, "too_close_to_tell": 4}, "mean_difference": -1.55, "mean_absolute_difference_as_percent_of_the_mean_size": 2.4, "mean_absolute_difference_in_changes_between_members_as_percent_of_their_mean_size": 61.1}, "PBEsol against r²SCAN+rVV10": {"on_each_member's_sign": {"agree": 4, "disagree": 0}, "on_each_pair's_order": {"agree": 3, "disagree": 0, "too_close_to_tell": 3}, "mean_difference": -2.82, "mean_absolute_difference_as_percent_of_the_mean_size": 4.4, "mean_absolute_difference_in_changes_between_members_as_percent_of_their_mean_size": 14.6}, "LDA against r²SCAN+rVV10": {"on_each_member's_sign": {"agree": 4, "disagree": 0}, "on_each_pair's_order": {"agree": 3, "disagree": 0, "too_close_to_tell": 3}, "mean_difference": -4.28, "mean_absolute_difference_as_percent_of_the_mean_size": 6.7, "mean_absolute_difference_in_changes_between_members_as_percent_of_their_mean_size": 63.2}, "HSE06 against r²SCAN+rVV10": {"on_each_member's_sign": {"agree": 4, "disagree": 0}, "on_each_pair's_order": {"agree": 3, "disagree": 0, "too_close_to_tell": 3}, "mean_difference": -3.1, "mean_absolute_difference_as_percent_of_the_mean_size": 4.9, "mean_absolute_difference_in_changes_between_members_as_percent_of_their_mean_size": 13.9}}}, {"quantity": "the barrier to uniform reversal across the cation planes, in meV per formula unit", "methods_and_checks": ["DFT, from structures that the learned potential PET-MAD proposed. Each semilocal functional has its own relaxations, and any other method is a single point on those of r²SCAN+rVV10. A barrier is its top over the starting state, so it leaves out the larger climb from any lower structure on the way. Barriers have no measured values. The nearest checks against measurements follow, for r²SCAN+rVV10. The steepest slope of a uniform reversal's energy against its polarisation, on the route where it's least, against the coercive fields along c of (111) HfO2 films with Ce, Y or Zr: 7.7 times as large on 5 values (mark 50%). This missed our marks. Films switch by nuclei and moving walls."], "members": [{"member": "n = 0 (Hf16Zr16O64)", "r²SCAN+rVV10": 148.2, "r²SCAN": 161.8, "PBEsol": 152.4, "LDA": 148.3, "HSE06": 181.5}, {"member": "n = 1 (Hf15Zr15ScTaO64)", "r²SCAN+rVV10": 148.4, "r²SCAN": 161.7, "PBEsol": 151.8, "LDA": 147.8, "HSE06": 180.9}, {"member": "n = 2 (Hf14Zr14Sc2Ta2O64)", "r²SCAN+rVV10": 144.5, "r²SCAN": 157.0, "PBEsol": 147.4, "LDA": 144.4, "HSE06": 175.6}, {"member": "n = 4 (Hf12Zr12Sc4Ta4O64)", "r²SCAN+rVV10": 141.1, "r²SCAN": 152.5, "PBEsol": 142.0, "LDA": 139.5, "HSE06": 170.1}], "agreement": {"margin": 2.0, "all methods": {"on_each_member's_sign": {"agree": 4, "disagree": 0}, "on_each_pair's_order": {"agree": 5, "disagree": 0, "too_close_to_tell": 1}}, "r²SCAN against r²SCAN+rVV10": {"on_each_member's_sign": {"agree": 4, "disagree": 0}, "on_each_pair's_order": {"agree": 5, "disagree": 0, "too_close_to_tell": 1}, "mean_difference": 12.7, "mean_absolute_difference_as_percent_of_the_mean_size": 8.7, "mean_absolute_difference_in_changes_between_members_as_percent_of_their_mean_size": 28.9}, "PBEsol against r²SCAN+rVV10": {"on_each_member's_sign": {"agree": 4, "disagree": 0}, "on_each_pair's_order": {"agree": 5, "disagree": 0, "too_close_to_tell": 1}, "mean_difference": 2.85, "mean_absolute_difference_as_percent_of_the_mean_size": 2.0, "mean_absolute_difference_in_changes_between_members_as_percent_of_their_mean_size": 40.6}, "LDA against r²SCAN+rVV10": {"on_each_member's_sign": {"agree": 4, "disagree": 0}, "on_each_pair's_order": {"agree": 5, "disagree": 0, "too_close_to_tell": 1}, "mean_difference": -0.55, "mean_absolute_difference_as_percent_of_the_mean_size": 0.4, "mean_absolute_difference_in_changes_between_members_as_percent_of_their_mean_size": 21.9}, "HSE06 against r²SCAN+rVV10": {"on_each_member's_sign": {"agree": 4, "disagree": 0}, "on_each_pair's_order": {"agree": 5, "disagree": 0, "too_close_to_tell": 1}, "mean_difference": 31.5, "mean_absolute_difference_as_percent_of_the_mean_size": 21.6, "mean_absolute_difference_in_changes_between_members_as_percent_of_their_mean_size": 55.9}}}, {"quantity": "the barrier on the lowest free path found, in meV per formula unit", "methods_and_checks": ["DFT, from structures that the learned potential PET-MAD proposed. Each semilocal functional has its own relaxations, and any other method is a single point on those of r²SCAN+rVV10. A barrier is its top over the starting state, so it leaves out the larger climb from any lower structure on the way. On a free path the rows of atoms needn't reverse in step, so its barrier depends on the cell's size. The main method is r²SCAN+rVV10. The other methods have only the saddle that is highest in the main one. Barriers have no measured values. The nearest checks against measurements follow, for r²SCAN+rVV10. The steepest slope of a uniform reversal's energy against its polarisation, on the route where it's least, against the coercive fields along c of (111) HfO2 films with Ce, Y or Zr: 7.7 times as large on 5 values (mark 50%). This missed our marks. Films switch by nuclei and moving walls."], "members": [{"member": "n = 0 (Hf16Zr16O64)", "r²SCAN+rVV10": 56.8, "r²SCAN": 61.4, "PBEsol": 56.3, "LDA": 55.9}, {"member": "n = 1 (Hf15Zr15ScTaO64)", "r²SCAN+rVV10": 57.1, "r²SCAN": 61.3, "PBEsol": 56.3, "LDA": 56.2}, {"member": "n = 2 (Hf14Zr14Sc2Ta2O64)", "r²SCAN+rVV10": 54.3, "r²SCAN": 59.4, "PBEsol": 54.0, "LDA": 53.1}, {"member": "n = 4 (Hf12Zr12Sc4Ta4O64)", "note": "Its own record lists a doubt. r²SCAN+rVV10 found no saddle near the free path's top, which was only relaxed across PET-MAD's path, and wasn't relaxed in other functionals. The free path's top lies at 2.16 eV a cell in PET-MAD and 1.28 in r²SCAN+rVV10, where an atom has moved 0.88 Å from the path. So the search is a poor guide here, and it wasn't tested that this saddle still joins the two states.", "r²SCAN+rVV10": 40.1}]}, {"quantity": "the polarisation that reverses by the tetragonal structure, in μC/cm²", "methods_and_checks": ["DFT, from structures that the learned potential PET-MAD proposed. Each semilocal functional has its own relaxations, and any other method is a single point on those of r²SCAN+rVV10. The nearest checks against measurements follow, for r²SCAN+rVV10. The polarisation by the tetragonal route, against spontaneous ones inferred from Y-doped HfO2 films: 12% off on 3 values (mark 20%). This met our marks. That polarisation, against √3 times the remanent one of (111) HfO2 films with Ce, Y or Zr: 2.1 times as large on 5 values (mark 20%); the changes are 46% off; 2 of 2 go the right way. This missed our marks. A remanent value counts only the part of a film that is polar and switches."], "members": [{"member": "n = 0 (Hf16Zr16O64)", "r²SCAN+rVV10": 53.8, "r²SCAN": 52.0, "PBEsol": 54.5, "LDA": 56.7}, {"member": "n = 1 (Hf15Zr15ScTaO64)", "r²SCAN+rVV10": 53.8, "r²SCAN": 51.9, "PBEsol": 54.5, "LDA": 56.8}, {"member": "n = 2 (Hf14Zr14Sc2Ta2O64)", "r²SCAN+rVV10": 54.0, "r²SCAN": 52.1, "PBEsol": 54.7, "LDA": 57.1}, {"member": "n = 4 (Hf12Zr12Sc4Ta4O64)", "r²SCAN+rVV10": 54.3, "r²SCAN": 52.2, "PBEsol": 55.0, "LDA": 57.5}], "agreement": {"margin": 0.3, "all methods": {"on_each_member's_sign": {"agree": 4, "disagree": 0}, "on_each_pair's_order": {"agree": 0, "disagree": 0, "too_close_to_tell": 6}}, "r²SCAN against r²SCAN+rVV10": {"on_each_member's_sign": {"agree": 4, "disagree": 0}, "on_each_pair's_order": {"agree": 0, "disagree": 0, "too_close_to_tell": 6}, "mean_difference": -1.92, "mean_absolute_difference_as_percent_of_the_mean_size": 3.6, "mean_absolute_difference_in_changes_between_members_as_percent_of_their_mean_size": null}, "PBEsol against r²SCAN+rVV10": {"on_each_member's_sign": {"agree": 4, "disagree": 0}, "on_each_pair's_order": {"agree": 2, "disagree": 0, "too_close_to_tell": 4}, "mean_difference": 0.7, "mean_absolute_difference_as_percent_of_the_mean_size": 1.3, "mean_absolute_difference_in_changes_between_members_as_percent_of_their_mean_size": null}, "LDA against r²SCAN+rVV10": {"on_each_member's_sign": {"agree": 4, "disagree": 0}, "on_each_pair's_order": {"agree": 2, "disagree": 0, "too_close_to_tell": 4}, "mean_difference": 3.05, "mean_absolute_difference_as_percent_of_the_mean_size": 5.7, "mean_absolute_difference_in_changes_between_members_as_percent_of_their_mean_size": null}}}, {"quantity": "the polarisation that reverses across the cation planes, in μC/cm²", "methods_and_checks": ["DFT, from structures that the learned potential PET-MAD proposed. Each semilocal functional has its own relaxations, and any other method is a single point on those of r²SCAN+rVV10. The nearest checks against measurements follow, for r²SCAN+rVV10. The polarisation by the tetragonal route, against spontaneous ones inferred from Y-doped HfO2 films: 12% off on 3 values (mark 20%). This met our marks. That polarisation, against √3 times the remanent one of (111) HfO2 films with Ce, Y or Zr: 2.1 times as large on 5 values (mark 20%); the changes are 46% off; 2 of 2 go the right way. This missed our marks. A remanent value counts only the part of a film that is polar and switches."], "members": [{"member": "n = 0 (Hf16Zr16O64)", "r²SCAN+rVV10": 67.3, "r²SCAN": 68.5, "PBEsol": 67.0, "LDA": 66.7}, {"member": "n = 1 (Hf15Zr15ScTaO64)", "r²SCAN+rVV10": 67.6, "r²SCAN": 68.9, "PBEsol": 67.3, "LDA": 67.0}, {"member": "n = 2 (Hf14Zr14Sc2Ta2O64)", "r²SCAN+rVV10": 67.7, "r²SCAN": 68.9, "PBEsol": 67.3, "LDA": 67.0}, {"member": "n = 4 (Hf12Zr12Sc4Ta4O64)", "r²SCAN+rVV10": 67.9, "r²SCAN": 69.3, "PBEsol": 67.5, "LDA": 67.0}], "agreement": {"margin": 0.3, "all methods": {"on_each_member's_sign": {"agree": 4, "disagree": 0}, "on_each_pair's_order": {"agree": 0, "disagree": 0, "too_close_to_tell": 6}}, "r²SCAN against r²SCAN+rVV10": {"on_each_member's_sign": {"agree": 4, "disagree": 0}, "on_each_pair's_order": {"agree": 2, "disagree": 0, "too_close_to_tell": 4}, "mean_difference": 1.28, "mean_absolute_difference_as_percent_of_the_mean_size": 1.9, "mean_absolute_difference_in_changes_between_members_as_percent_of_their_mean_size": 36.8}, "PBEsol against r²SCAN+rVV10": {"on_each_member's_sign": {"agree": 4, "disagree": 0}, "on_each_pair's_order": {"agree": 1, "disagree": 0, "too_close_to_tell": 5}, "mean_difference": -0.35, "mean_absolute_difference_as_percent_of_the_mean_size": 0.5, "mean_absolute_difference_in_changes_between_members_as_percent_of_their_mean_size": 21.1}, "LDA against r²SCAN+rVV10": {"on_each_member's_sign": {"agree": 4, "disagree": 0}, "on_each_pair's_order": {"agree": 0, "disagree": 0, "too_close_to_tell": 6}, "mean_difference": -0.7, "mean_absolute_difference_as_percent_of_the_mean_size": 1.0, "mean_absolute_difference_in_changes_between_members_as_percent_of_their_mean_size": 52.6}}}]}